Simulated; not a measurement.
{"material": "HfN on AlGaN₂(10-10)", "family": "contacts to nitride semiconductors", "design": {"semiconductor": "AlGaN2", "face": "(10-10)", "contact": "HfN"}, "name": "HfN on AlGaN₂(10-10)", "semiconductor": "AlGaN2", "semiconductor_face": "(10-10)", "contact": "HfN", "contact_structure": "rock salt", "contact_space_group": "Fm-3m", "spin": "none, so any magnetic order is left out", "terminating_element": null, "segregated_element": null, "method": "Periodic cells of alternating semiconductor and contact, each with two interfaces and its own orientation of the contact, which takes the strain. The learned potential PET-MAD chose each cell's endings and arrangement. Our DFT code then relaxed all but the semiconductor's middle in r²SCAN (PAW, 480 eV). A barrier joins r²SCAN's Fermi level to the bulk's HSE06 band edges through the electrostatic potential in that middle, with spin–orbit coupling in the valence edge. It is the named face's, and the interface energy is the mean of that face's and the opposite one's. The interface energy is against the bulk semiconductor and the strained contact, whose strain energy is the learned potential's, at the chemical potentials given, which are in the middle of any range that is left free, and against the pure element for any added atoms. That with no reservoir has each cell at the potentials that favour it least, of those that the two crystals allow with the difference between the two mixed elements held as given. A relaxation has settled once its forces are under 0.12 eV/Å and the next step promises under 0.03 eV, or once they are under 0.35 eV/Å and two steps have gained under 0.03 eV.", "check_against_measurements": {"summary": "This method failed its comparison with measurements on such contacts. Against published electron barriers of 13 contacts on GaN and AlN, it was 1.16 eV off (root mean square), though studies of n-type and p-type layers differ by more than that among themselves. Within one study, the difference between two contacts was 1.00 eV off, which is worse than the 0.42 eV of predicting none. AlGaN₂, BN, most compounds and interface energies are unchecked. That comparison came before the search was made to favour stoichiometric faces, and a rerun of most of its cases was still worse than predicting none. The calculated gaps of GaN and AlN are 3.15 and 5.61 eV, against a measured 3.43 (Liu et al., MRS Proceedings) and 6.02 (Physical Review B 82, 075208, 2010). So these values are this method's, and aren't known to be a real contact's.", "properties": {}}, "notes": ["this face is nonpolar, but the ordered crystal's two sides differ, so the barrier is one side's, and is rough, as the potential's slope in the semiconductor's middle is followed in a straight line to the face", "every interface is clean and at 0 K; the search lets the outer 3 to 4 Å of each crystal mix, which for a reactive metal can take up most or all of the contact, as that may be only 11 Å thick", "the search is short and can miss the lowest arrangement, and the barriers have no image lowering or band bending", "the k-mesh is shifted to leave out the zone's centre, so states at a band's very edge aren't sampled; a negative barrier means that the Fermi level lies in the band, and its size is rough", "VASP supplied the band edges' small steps from the k-mesh to the true extrema, and the spin–orbit shift", "the two mixed elements' chemical potentials differ as the energies of formation of AlN and GaN do, or as nearly as the contact allows", "AlGaN₂ is an ordered crystal, which stands for the alloy with equal parts"], "caution": "Some of these results are doubtful; see the notes after them.", "electron_barrier_eV": 1.11, "hole_barrier_eV": 3.08, "hse06_band_gap_eV": 4.18, "interface_energy_J_per_m2": 0.0, "interface_energy_with_no_reservoir_J_per_m2": 0.41, "values_are": "means over the cells", "cells_without_a_result": 0, "barrier_standard_error_eV": 0.2, "barrier_standard_error_is": "from these cells' scatter", "chemical_potentials_against_the_elements_eV": {"Al": -2.6, "Ga": -0.65, "N": -0.65, "Hf": -3.11}, "cells": [{"contact_face": "(311)", "contact_strains_percent": [-1.7, -3.9], "area_angstrom2": 64.1, "formula": "Al36Ga35Hf32N108", "electron_barrier_eV": 1.31, "hole_barrier_eV": 2.87, "interface_energy_J_per_m2": -0.01, "rough_electron_barrier_at_the_opposite_face_eV": 0.85, "k_mesh": [4, 4, 1], "largest_force_eV_per_angstrom": 0.066, "relaxation_settled": true, "thickest_mixed_layer_angstrom": 0.0, "contact_atoms": 68, "contact_atoms_over_3.6_angstrom_from_the_semiconductors": 41, "structure_from_the_learned_potential": {"lattice_angstrom": [[6.291, 0.0, 0.0], [0.0, 10.195, 0.0], [-1.098, -5.072, 37.109]], "species": ["N", "N", "N", "N", "Hf", "Hf", "Hf", "Hf", "N", "N", "N", "N", "Hf", "Hf", "Hf", "Hf", "N", "N", "N", "N", "N", "N", "N", "N", "Al", "Al", "Al", "Al", "N", "N", "N", "N", "Ga", "Ga", "Ga", "Ga", "N", "N", "N", "N", "Al", "Al", "Al", "Al", "N", "N", "N", "N", "Ga", "Ga", "Ga", "Ga", "Al", "N", "Al", "N", "Al", "N", "Al", "N", "Ga", "N", "Ga", "N", "Ga", "N", "Ga", "N", "Al", "N", "Al", "N", "Al", "N", "Al", "N", "Ga", "N", "Ga", "N", "Ga", "N", "Ga", "N", "Al", "N", "Al", "N", "Al", "N", "Al", "N", "Ga", "N", "Ga", "N", "Ga", "N", "Ga", "N", "Al", "N", "Al", "N", "Al", "N", "Al", "N", "Ga", "N", "Ga", "N", "Ga", "N", "Ga", "N", "Al", "N", "Al", "N", "Al", "N", "Al", "N", "Ga", "N", "Ga", "N", "Ga", "N", "Ga", "N", "Al", "Al", "Al", "Al", "N", "N", "N", "N", "Ga", "N", "N", "N", "Ga", "Ga", "N", "Ga", "Al", "N", "Al", "Al", "Al", "N", "N", "N", "N", "Ga", "Ga", "Ga", "N", "N", "N", "Hf", "N", "N", "N", "N", "Hf", "Hf", "Hf", "N", "N", "N", "N", "Hf", "Hf", "Hf", "Hf", "N", "N", "N", "N", "Hf", "Hf", "Hf", "Hf", "N", "N", "N", "N", "Hf", "Hf", "Hf", "Hf", "N", "N", "N", "N", "Hf", "Hf", "Hf", "Hf", "N", "N", "N", "N", "Hf", "Hf", "Hf", "Hf"], "cartesian_positions_angstrom": [[0.792, 6.302, -15.636], [2.35, 1.202, -15.642], [5.496, 1.206, -15.635], [3.936, 6.303, -15.635], [0.779, 10.042, -14.918], [3.924, 10.042, -14.918], [2.36, 4.947, -14.914], [5.505, 4.946, -14.915], [2.348, 8.585, -14.37], [0.792, 3.487, -14.364], [5.494, 8.585, -14.367], [3.937, 3.487, -14.364], [3.87, 7.388, -13.322], [5.562, 2.29, -13.319], [2.416, 2.292, -13.317], [0.724, 7.388, -13.321], [0.709, 0.829, -13.049], [3.853, 0.829, -13.049], [2.429, 5.929, -13.044], [5.575, 5.928, -13.046], [3.296, 8.298, -11.478], [6.139, 3.202, -11.477], [2.994, 3.203, -11.476], [0.151, 8.298, -11.477], [6.07, 5.101, -11.366], [3.368, 10.197, -11.367], [2.924, 5.101, -11.366], [0.223, 10.197, -11.366], [4.896, 0.568, -10.435], [1.396, 5.667, -10.433], [4.541, 5.667, -10.433], [1.751, 0.568, -10.435], [1.464, 2.54, -10.434], [4.825, 7.638, -10.435], [1.68, 7.638, -10.435], [4.61, 2.54, -10.435], [4.676, 3.206, -8.654], [4.759, 8.304, -8.654], [1.531, 3.206, -8.654], [1.613, 8.304, -8.654], [4.787, 10.199, -8.606], [1.505, 5.102, -8.605], [1.642, 10.199, -8.606], [4.65, 5.101, -8.605], [0.054, 0.579, -7.719], [6.237, 5.677, -7.719], [3.091, 5.677, -7.719], [3.199, 0.579, -7.719], [3.173, 7.637, -7.712], [0.027, 7.637, -7.712], [3.118, 2.539, -7.712], [6.263, 2.539, -7.712], [3.155, 0.008, -5.89], [3.15, 8.31, -5.916], [3.138, 5.106, -5.89], [3.14, 3.212, -5.916], [0.009, 0.008, -5.89], [0.005, 8.309, -5.916], [-0.008, 5.106, -5.889], [-0.006, 3.212, -5.916], [1.573, 7.647, -4.994], [1.573, 5.681, -4.994], [1.573, 2.55, -4.994], [1.573, 0.584, -4.994], [4.718, 7.647, -4.994], [4.718, 5.681, -4.994], [4.718, 2.55, -4.994], [4.718, 0.584, -4.994], [4.718, 0.012, -3.178], [4.718, 8.314, -3.178], [4.718, 5.109, -3.178], [4.718, 3.217, -3.178], [1.573, 0.012, -3.178], [1.573, 8.314, -3.178], [1.573, 5.109, -3.178], [1.573, 3.217, -3.178], [3.145, 7.647, -2.27], [3.145, 5.681, -2.27], [3.145, 2.55, -2.27], [3.145, 0.584, -2.27], [0.0, 7.647, -2.27], [0.0, 5.681, -2.27], [0.0, 2.55, -2.27], [0.0, 0.584, -2.27], [0.0, 0.012, -0.454], [0.0, 8.314, -0.454], [0.0, 5.109, -0.454], [0.0, 3.217, -0.454], [3.145, 0.012, -0.454], [3.145, 8.314, -0.454], [3.145, 5.109, -0.454], [3.145, 3.217, -0.454], [4.718, 7.647, 0.454], [4.718, 5.681, 0.454], [4.718, 2.55, 0.454], [4.718, 0.584, 0.454], [1.573, 7.647, 0.454], [1.573, 5.681, 0.454], [1.573, 2.55, 0.454], [1.573, 0.584, 0.454], [1.573, 0.012, 2.27], [1.573, 8.314, 2.27], [1.573, 5.109, 2.27], [1.573, 3.217, 2.27], [4.718, 0.012, 2.27], [4.718, 8.314, 2.27], [4.718, 5.109, 2.27], [4.718, 3.217, 2.27], [0.0, 7.647, 3.178], [0.0, 5.681, 3.178], [0.0, 2.55, 3.178], [0.0, 0.584, 3.178], [3.145, 7.647, 3.178], [3.145, 5.681, 3.178], [3.145, 2.55, 3.178], [3.145, 0.584, 3.178], [3.145, 0.012, 4.994], [3.145, 8.314, 4.994], [3.145, 5.109, 4.994], [3.145, 3.217, 4.994], [0.0, 0.012, 4.994], [0.0, 8.314, 4.994], [0.0, 5.109, 4.994], [0.0, 3.217, 4.994], [1.578, 7.646, 5.89], [1.569, 5.682, 5.908], [1.571, 2.555, 5.893], [1.578, 0.592, 5.909], [4.717, 7.649, 5.897], [4.715, 5.684, 5.9], [4.715, 2.55, 5.89], [4.721, 0.587, 5.913], [1.601, 10.202, 7.706], [4.697, 5.112, 7.703], [4.743, 10.198, 7.713], [1.555, 5.116, 7.719], [1.597, 8.313, 7.712], [4.726, 8.31, 7.725], [4.691, 3.213, 7.721], [1.552, 3.217, 7.729], [0.026, 7.632, 8.59], [3.135, 5.678, 8.621], [6.255, 5.671, 8.623], [0.035, 0.603, 8.631], [6.263, 2.559, 8.598], [3.121, 2.547, 8.605], [3.175, 0.585, 8.653], [3.15, 7.64, 8.642], [0.105, 10.181, 10.395], [0.081, 8.336, 10.378], [3.227, 10.152, 10.426], [3.079, 5.141, 10.437], [6.226, 5.131, 10.453], [6.189, 3.228, 10.452], [3.07, 3.23, 10.452], [3.159, 8.3, 10.489], [1.508, 5.641, 11.255], [4.808, 7.747, 11.282], [4.62, 2.59, 11.31], [1.476, 2.65, 11.316], [4.639, 5.703, 11.383], [4.838, 0.549, 11.406], [1.685, 0.56, 11.426], [1.514, 7.531, 11.803], [5.892, 7.704, 13.073], [4.343, 2.432, 13.244], [1.186, 2.455, 13.23], [2.979, 7.604, 13.277], [5.844, 0.949, 13.298], [2.696, 0.977, 13.317], [4.437, 6.117, 13.439], [1.239, 10.042, 14.495], [4.399, 10.057, 14.529], [5.874, 4.899, 14.611], [2.939, 4.889, 14.609], [1.255, 3.665, 14.871], [6.003, 8.524, 14.911], [2.836, 8.546, 14.993], [4.397, 3.444, 15.033], [4.426, 7.289, 15.856], [2.796, 2.177, 15.854], [6.004, 2.185, 15.865], [1.252, 7.32, 15.926], [2.824, 5.878, 16.51], [5.987, 5.884, 16.52], [1.25, 0.802, 16.522], [4.406, 0.76, 16.541], [5.979, 9.586, 17.183], [2.833, 9.591, 17.197], [4.405, 4.493, 17.232], [1.263, 4.484, 17.169], [1.257, 8.23, 17.986], [4.408, 8.224, 17.984], [5.982, 3.116, 17.968], [2.824, 3.115, 17.97], [4.406, 1.699, 18.599], [1.26, 1.691, 18.595], [2.836, 6.793, 18.6], [5.976, 6.793, 18.604], [5.978, 0.305, 19.327], [2.835, 0.304, 19.327], [4.403, 5.401, 19.332], [1.26, 5.402, 19.323], [2.835, 4.028, 20.076], [5.977, 4.03, 20.077], [1.262, 9.134, 20.099], [4.406, 9.127, 20.088], [4.405, 2.597, 20.692], [1.26, 2.599, 20.688], [2.83, 7.698, 20.697], [5.976, 7.699, 20.697]]}, "structure_relaxed_in_r2scan": {"lattice_angstrom": [[6.291, 0.0, 0.0], [0.0, 10.195, 0.0], [-1.122, -5.07, 37.067]], "species": ["N", "N", "N", "N", "Hf", "Hf", "Hf", "Hf", "N", "N", "N", "N", "Hf", "Hf", "Hf", "Hf", "N", "N", "N", "N", "N", "N", "N", "N", "Al", "Al", "Al", "Al", "N", "N", "N", "N", "Ga", "Ga", "Ga", "Ga", "N", "N", "N", "N", "Al", "Al", "Al", "Al", "N", "N", "N", "N", "Ga", "Ga", "Ga", "Ga", "Al", "N", "Al", "N", "Al", "N", "Al", "N", "Ga", "N", "Ga", "N", "Ga", "N", "Ga", "N", "Al", "N", "Al", "N", "Al", "N", "Al", "N", "Ga", "N", "Ga", "N", "Ga", "N", "Ga", "N", "Al", "N", "Al", "N", "Al", "N", "Al", "N", "Ga", "N", "Ga", "N", "Ga", "N", "Ga", "N", "Al", "N", "Al", "N", "Al", "N", "Al", "N", "Ga", "N", "Ga", "N", "Ga", "N", "Ga", "N", "Al", "N", "Al", "N", "Al", "N", "Al", "N", "Ga", "N", "Ga", "N", "Ga", "N", "Ga", "N", "Al", "Al", "Al", "Al", "N", "N", "N", "N", "Ga", "N", "N", "N", "Ga", "Ga", "N", "Ga", "Al", "N", "Al", "Al", "Al", "N", "N", "N", "N", "Ga", "Ga", "Ga", "N", "N", "N", "Hf", "N", "N", "N", "N", "Hf", "Hf", "Hf", "N", "N", "N", "N", "Hf", "Hf", "Hf", "Hf", "N", "N", "N", "N", "Hf", "Hf", "Hf", "Hf", "N", "N", "N", "N", "Hf", "Hf", "Hf", "Hf", "N", "N", "N", "N", "Hf", "Hf", "Hf", "Hf", "N", "N", "N", "N", "Hf", "Hf", "Hf", "Hf"], "cartesian_positions_angstrom": [[0.791, 6.322, -15.617], [2.352, 1.226, -15.62], [5.498, 1.226, -15.623], [3.938, 6.321, -15.618], [0.781, 10.07, -14.89], [3.924, 10.07, -14.89], [2.364, 4.973, -14.896], [5.509, 4.974, -14.892], [2.343, 8.573, -14.365], [0.801, 3.482, -14.35], [5.488, 8.575, -14.363], [3.946, 3.483, -14.349], [3.864, 7.431, -13.35], [5.57, 2.325, -13.344], [2.424, 2.33, -13.34], [0.72, 7.43, -13.352], [0.712, 0.835, -13.032], [3.858, 0.836, -13.032], [2.436, 5.937, -13.03], [5.58, 5.935, -13.032], [3.298, 8.32, -11.449], [6.137, 3.221, -11.446], [2.992, 3.221, -11.445], [0.152, 8.319, -11.45], [6.073, 5.124, -11.383], [3.364, 10.221, -11.38], [2.927, 5.125, -11.383], [0.218, 10.22, -11.38], [4.894, 0.595, -10.417], [1.398, 5.692, -10.418], [4.544, 5.692, -10.418], [1.748, 0.595, -10.418], [1.456, 2.558, -10.449], [4.834, 7.654, -10.453], [1.688, 7.654, -10.454], [4.602, 2.558, -10.45], [4.677, 3.215, -8.639], [4.759, 8.312, -8.642], [1.532, 3.215, -8.639], [1.613, 8.312, -8.642], [4.785, 10.21, -8.62], [1.506, 5.113, -8.621], [1.64, 10.21, -8.62], [4.651, 5.113, -8.621], [0.053, 0.587, -7.709], [6.238, 5.684, -7.709], [3.092, 5.684, -7.709], [3.198, 0.587, -7.709], [3.175, 7.643, -7.723], [0.03, 7.643, -7.723], [3.116, 2.545, -7.722], [6.261, 2.545, -7.721], [3.154, 0.01, -5.898], [3.15, 8.31, -5.909], [3.137, 5.108, -5.898], [3.14, 3.212, -5.908], [0.008, 0.01, -5.898], [0.005, 8.31, -5.909], [-0.008, 5.108, -5.898], [-0.005, 3.212, -5.908], [1.573, 7.647, -4.994], [1.573, 5.681, -4.994], [1.573, 2.55, -4.994], [1.573, 0.584, -4.994], [4.718, 7.647, -4.994], [4.718, 5.681, -4.994], [4.718, 2.55, -4.994], [4.718, 0.584, -4.994], [4.718, 0.012, -3.178], [4.718, 8.314, -3.178], [4.718, 5.109, -3.178], [4.718, 3.217, -3.178], [1.573, 0.012, -3.178], [1.573, 8.314, -3.178], [1.573, 5.109, -3.178], [1.573, 3.217, -3.178], [3.145, 7.647, -2.27], [3.145, 5.681, -2.27], [3.145, 2.55, -2.27], [3.145, 0.584, -2.27], [0.0, 7.647, -2.27], [0.0, 5.681, -2.27], [0.0, 2.55, -2.27], [0.0, 0.584, -2.27], [0.0, 0.012, -0.454], [0.0, 8.314, -0.454], [0.0, 5.109, -0.454], [0.0, 3.217, -0.454], [3.145, 0.012, -0.454], [3.145, 8.314, -0.454], [3.145, 5.109, -0.454], [3.145, 3.217, -0.454], [4.718, 7.647, 0.454], [4.718, 5.681, 0.454], [4.718, 2.55, 0.454], [4.718, 0.584, 0.454], [1.573, 7.647, 0.454], [1.573, 5.681, 0.454], [1.573, 2.55, 0.454], [1.573, 0.584, 0.454], [1.573, 0.012, 2.27], [1.573, 8.314, 2.27], [1.573, 5.109, 2.27], [1.573, 3.217, 2.27], [4.718, 0.012, 2.27], [4.718, 8.314, 2.27], [4.718, 5.109, 2.27], [4.718, 3.217, 2.27], [0.0, 7.647, 3.178], [0.0, 5.681, 3.178], [0.0, 2.55, 3.178], [0.0, 0.584, 3.178], [3.145, 7.647, 3.178], [3.145, 5.681, 3.178], [3.145, 2.55, 3.178], [3.145, 0.584, 3.178], [3.145, 0.012, 4.994], [3.145, 8.314, 4.994], [3.145, 5.109, 4.994], [3.145, 3.217, 4.994], [0.0, 0.012, 4.994], [0.0, 8.314, 4.994], [0.0, 5.109, 4.994], [0.0, 3.217, 4.994], [1.578, 7.646, 5.9], [1.57, 5.684, 5.898], [1.571, 2.554, 5.903], [1.579, 0.593, 5.901], [4.716, 7.649, 5.907], [4.715, 5.686, 5.888], [4.715, 2.55, 5.9], [4.722, 0.589, 5.904], [1.603, 10.204, 7.712], [4.698, 5.117, 7.703], [4.745, 10.2, 7.72], [1.555, 5.119, 7.723], [1.599, 8.315, 7.707], [4.726, 8.312, 7.718], [4.693, 3.216, 7.717], [1.554, 3.219, 7.724], [0.027, 7.637, 8.605], [3.137, 5.686, 8.602], [6.256, 5.679, 8.605], [0.038, 0.607, 8.618], [6.266, 2.561, 8.615], [3.123, 2.549, 8.621], [3.178, 0.59, 8.638], [3.151, 7.647, 8.66], [0.113, 10.189, 10.407], [0.072, 8.345, 10.371], [3.237, 10.161, 10.438], [3.084, 5.143, 10.433], [6.218, 5.135, 10.451], [6.192, 3.231, 10.446], [3.072, 3.232, 10.447], [3.161, 8.309, 10.48], [1.508, 5.667, 11.212], [4.8, 7.751, 11.301], [4.622, 2.591, 11.332], [1.478, 2.654, 11.342], [4.637, 5.713, 11.356], [4.849, 0.562, 11.38], [1.696, 0.568, 11.405], [1.495, 7.527, 11.826], [5.877, 7.685, 13.062], [4.33, 2.458, 13.235], [1.172, 2.476, 13.227], [2.963, 7.58, 13.265], [5.826, 0.93, 13.336], [2.68, 0.957, 13.361], [4.419, 6.098, 13.442], [1.211, 10.07, 14.493], [4.366, 10.086, 14.518], [5.855, 4.914, 14.627], [2.919, 4.905, 14.625], [1.236, 3.648, 14.872], [5.983, 8.513, 14.918], [2.81, 8.532, 14.989], [4.376, 3.434, 15.024], [4.401, 7.301, 15.852], [2.771, 2.196, 15.842], [5.979, 2.205, 15.859], [1.231, 7.338, 15.945], [2.805, 5.899, 16.477], [5.963, 5.905, 16.482], [1.229, 0.796, 16.511], [4.382, 0.749, 16.53], [5.957, 9.599, 17.168], [2.804, 9.603, 17.176], [4.383, 4.508, 17.235], [1.238, 4.5, 17.184], [1.236, 8.263, 17.969], [4.386, 8.249, 17.967], [5.96, 3.138, 17.938], [2.802, 3.138, 17.938], [4.38, 1.714, 18.583], [1.234, 1.707, 18.579], [2.814, 6.804, 18.597], [5.954, 6.803, 18.602], [5.954, 0.317, 19.305], [2.809, 0.315, 19.303], [4.38, 5.416, 19.318], [1.237, 5.423, 19.309], [2.809, 4.046, 20.042], [5.952, 4.048, 20.042], [1.237, 9.147, 20.072], [4.383, 9.146, 20.068], [4.382, 2.603, 20.673], [1.238, 2.604, 20.671], [2.806, 7.702, 20.701], [5.956, 7.7, 20.702]]}}, {"contact_face": "(311)", "contact_strains_percent": [-1.7, -3.9], "area_angstrom2": 64.1, "formula": "Al35Ga36Hf32N108", "electron_barrier_eV": 0.9, "hole_barrier_eV": 3.28, "interface_energy_J_per_m2": 0.02, "rough_electron_barrier_at_the_opposite_face_eV": 1.22, "k_mesh": [4, 4, 1], "largest_force_eV_per_angstrom": 0.084, "relaxation_settled": true, "thickest_mixed_layer_angstrom": 0.0, "contact_atoms": 68, "contact_atoms_over_3.6_angstrom_from_the_semiconductors": 39, "structure_from_the_learned_potential": {"lattice_angstrom": [[6.291, 0.0, 0.0], [0.0, 10.195, 0.0], [-0.787, -0.074, 37.092]], "species": ["N", "N", "N", "N", "Hf", "Hf", "Hf", "Hf", "N", "N", "N", "N", "Hf", "N", "N", "Hf", "Hf", "N", "N", "Hf", "N", "Al", "N", "N", "N", "Al", "Al", "N", "N", "Ga", "Ga", "Ga", "Ga", "N", "N", "N", "Al", "Al", "N", "N", "N", "Al", "Al", "N", "N", "Ga", "N", "N", "Ga", "Ga", "Ga", "Al", "N", "Al", "N", "Al", "N", "Al", "N", "Ga", "N", "Ga", "N", "Ga", "N", "Ga", "N", "Al", "N", "Al", "N", "Al", "N", "Al", "N", "Ga", "N", "Ga", "N", "Ga", "N", "Ga", "N", "Al", "N", "Al", "N", "Al", "N", "Al", "N", "Ga", "N", "Ga", "N", "Ga", "N", "Ga", "N", "Al", "N", "Al", "N", "Al", "N", "Al", "N", "Ga", "N", "Ga", "N", "Ga", "N", "Ga", "N", "Al", "N", "Al", "N", "Al", "N", "Al", "N", "Ga", "N", "Ga", "N", "Ga", "N", "Ga", "N", "Al", "Al", "Al", "Al", "N", "N", "N", "N", "N", "N", "N", "N", "Ga", "Ga", "Ga", "Ga", "Al", "Al", "Al", "Al", "N", "N", "N", "N", "Ga", "Ga", "Ga", "Ga", "N", "N", "N", "N", "N", "N", "N", "N", "Hf", "Hf", "Hf", "Hf", "N", "N", "N", "N", "Hf", "Hf", "Hf", "Hf", "N", "N", "N", "N", "Hf", "Hf", "Hf", "Hf", "N", "N", "N", "N", "Hf", "Hf", "Hf", "Hf", "N", "N", "N", "N", "Hf", "Hf", "Hf", "Hf", "N", "N", "N", "N", "Hf", "Hf", "Hf", "Hf"], "cartesian_positions_angstrom": [[3.146, 9.921, -15.862], [4.689, 4.788, -15.834], [1.602, 4.788, -15.835], [6.292, 9.871, -15.761], [6.292, 5.988, -14.94], [1.586, 0.961, -14.892], [4.706, 0.96, -14.889], [3.146, 6.226, -14.845], [1.471, 7.471, -14.581], [4.821, 7.471, -14.581], [-0.001, 2.465, -14.47], [3.146, 2.46, -14.472], [0.002, 8.713, -13.526], [3.145, 5.087, -13.134], [-0.0, 5.054, -13.14], [1.611, 3.514, -13.142], [4.687, 3.515, -13.142], [1.434, 0.084, -13.084], [4.856, 0.082, -13.083], [3.145, 10.05, -11.794], [3.143, 2.79, -11.672], [3.146, 5.952, -11.476], [-0.003, 3.127, -11.464], [0.001, 8.356, -11.458], [3.145, 7.965, -11.433], [-0.001, 0.116, -11.349], [0.001, 5.111, -11.269], [4.733, 5.726, -10.469], [1.559, 5.726, -10.468], [4.797, 7.725, -10.426], [4.669, 2.444, -10.426], [1.617, 2.445, -10.426], [1.495, 7.726, -10.424], [4.734, 0.529, -10.367], [1.553, 0.529, -10.367], [1.584, 3.215, -8.685], [1.588, 5.11, -8.648], [4.704, 5.11, -8.648], [4.705, 3.216, -8.685], [1.558, 8.303, -8.612], [4.732, 8.303, -8.613], [4.721, 10.194, -8.573], [1.57, 10.194, -8.573], [-0.0, 5.658, -7.744], [3.145, 5.676, -7.737], [6.29, 2.55, -7.735], [3.145, 0.585, -7.696], [-0.0, 0.592, -7.69], [3.145, 7.637, -7.717], [3.145, 2.545, -7.714], [6.29, 7.622, -7.689], [3.146, 0.007, -5.883], [3.145, 8.306, -5.912], [3.146, 5.11, -5.9], [3.145, 3.217, -5.917], [0.0, 0.012, -5.882], [-0.0, 8.309, -5.901], [0.001, 5.103, -5.903], [-0.0, 3.212, -5.926], [1.573, 7.647, -4.994], [1.573, 5.681, -4.994], [1.573, 2.55, -4.994], [1.573, 0.584, -4.994], [4.718, 7.647, -4.994], [4.718, 5.681, -4.994], [4.718, 2.55, -4.994], [4.718, 0.584, -4.994], [4.718, 0.012, -3.178], [4.718, 8.314, -3.178], [4.718, 5.109, -3.178], [4.718, 3.217, -3.178], [1.573, 0.012, -3.178], [1.573, 8.314, -3.178], [1.573, 5.109, -3.178], [1.573, 3.217, -3.178], [3.145, 7.647, -2.27], [3.145, 5.681, -2.27], [3.145, 2.55, -2.27], [3.145, 0.584, -2.27], [0.0, 7.647, -2.27], [0.0, 5.681, -2.27], [0.0, 2.55, -2.27], [0.0, 0.584, -2.27], [0.0, 0.012, -0.454], [0.0, 8.314, -0.454], [0.0, 5.109, -0.454], [0.0, 3.217, -0.454], [3.145, 0.012, -0.454], [3.145, 8.314, -0.454], [3.145, 5.109, -0.454], [3.145, 3.217, -0.454], [4.718, 7.647, 0.454], [4.718, 5.681, 0.454], [4.718, 2.55, 0.454], [4.718, 0.584, 0.454], [1.573, 7.647, 0.454], [1.573, 5.681, 0.454], [1.573, 2.55, 0.454], [1.573, 0.584, 0.454], [1.573, 0.012, 2.27], [1.573, 8.314, 2.27], [1.573, 5.109, 2.27], [1.573, 3.217, 2.27], [4.718, 0.012, 2.27], [4.718, 8.314, 2.27], [4.718, 5.109, 2.27], [4.718, 3.217, 2.27], [0.0, 7.647, 3.178], [0.0, 5.681, 3.178], [0.0, 2.55, 3.178], [0.0, 0.584, 3.178], [3.145, 7.647, 3.178], [3.145, 5.681, 3.178], [3.145, 2.55, 3.178], [3.145, 0.584, 3.178], [3.145, 0.012, 4.994], [3.145, 8.314, 4.994], [3.145, 5.109, 4.994], [3.145, 3.217, 4.994], [0.0, 0.012, 4.994], [0.0, 8.314, 4.994], [0.0, 5.109, 4.994], [0.0, 3.217, 4.994], [1.567, 7.65, 5.89], [1.567, 5.685, 5.911], [1.578, 2.552, 5.89], [1.577, 0.588, 5.911], [4.713, 7.649, 5.89], [4.713, 5.685, 5.911], [4.724, 2.552, 5.89], [4.723, 0.588, 5.911], [1.55, 5.105, 7.705], [1.597, 10.202, 7.705], [4.696, 5.104, 7.704], [4.742, 10.202, 7.705], [1.53, 8.312, 7.724], [4.761, 3.214, 7.724], [1.616, 3.214, 7.724], [4.675, 8.311, 7.724], [3.108, 5.682, 8.636], [6.253, 5.682, 8.636], [0.038, 0.585, 8.637], [3.183, 0.585, 8.637], [6.238, 7.648, 8.612], [0.054, 2.55, 8.612], [3.199, 2.55, 8.612], [3.093, 7.648, 8.612], [3.055, 5.103, 10.411], [6.2, 5.103, 10.411], [0.093, 10.2, 10.412], [3.239, 10.201, 10.412], [6.143, 8.307, 10.456], [2.997, 8.308, 10.456], [0.149, 3.21, 10.457], [3.295, 3.21, 10.456], [4.538, 7.65, 11.391], [4.899, 2.552, 11.392], [1.393, 7.651, 11.391], [1.754, 2.553, 11.391], [1.433, 5.688, 11.41], [4.859, 0.589, 11.411], [1.714, 0.59, 11.41], [4.578, 5.687, 11.411], [3.973, 8.508, 13.113], [0.83, 8.509, 13.113], [5.462, 3.412, 13.115], [2.317, 3.413, 13.113], [0.866, 4.854, 13.324], [5.427, 9.95, 13.328], [2.281, 9.952, 13.324], [4.012, 4.854, 13.325], [2.37, 6.045, 14.385], [5.516, 6.045, 14.383], [3.922, 0.95, 14.381], [0.777, 0.95, 14.381], [3.93, 7.502, 14.956], [0.785, 7.502, 14.956], [2.36, 2.404, 14.957], [5.506, 2.403, 14.959], [2.365, 8.856, 15.676], [5.51, 8.862, 15.668], [3.929, 3.758, 15.682], [0.784, 3.758, 15.682], [5.503, 5.13, 16.445], [2.358, 5.132, 16.447], [0.787, 10.232, 16.443], [3.931, 10.231, 16.443], [2.361, 1.465, 17.053], [5.506, 1.457, 17.069], [3.935, 6.558, 17.065], [0.787, 6.558, 17.065], [0.784, 2.832, 17.822], [3.932, 2.832, 17.822], [2.358, 7.937, 17.818], [5.504, 7.936, 17.806], [3.936, 9.324, 18.539], [0.786, 9.324, 18.538], [5.505, 4.224, 18.547], [2.36, 4.223, 18.544], [2.358, 0.563, 19.165], [5.504, 0.552, 19.171], [3.927, 5.647, 19.168], [0.787, 5.647, 19.168], [5.505, 7.026, 19.893], [2.36, 7.011, 19.959], [0.785, 1.919, 19.96], [3.934, 1.92, 19.96], [3.918, 8.404, 20.621], [0.798, 8.404, 20.621], [5.503, 3.278, 20.622], [2.358, 3.324, 20.626]]}, "structure_relaxed_in_r2scan": {"lattice_angstrom": [[6.291, 0.0, 0.0], [0.0, 10.195, 0.0], [-0.792, -0.065, 37.032]], "species": ["N", "N", "N", "N", "Hf", "Hf", "Hf", "Hf", "N", "N", "N", "N", "Hf", "N", "N", "Hf", "Hf", "N", "N", "Hf", "N", "Al", "N", "N", "N", "Al", "Al", "N", "N", "Ga", "Ga", "Ga", "Ga", "N", "N", "N", "Al", "Al", "N", "N", "N", "Al", "Al", "N", "N", "Ga", "N", "N", "Ga", "Ga", "Ga", "Al", "N", "Al", "N", "Al", "N", "Al", "N", "Ga", "N", "Ga", "N", "Ga", "N", "Ga", "N", "Al", "N", "Al", "N", "Al", "N", "Al", "N", "Ga", "N", "Ga", "N", "Ga", "N", "Ga", "N", "Al", "N", "Al", "N", "Al", "N", "Al", "N", "Ga", "N", "Ga", "N", "Ga", "N", "Ga", "N", "Al", "N", "Al", "N", "Al", "N", "Al", "N", "Ga", "N", "Ga", "N", "Ga", "N", "Ga", "N", "Al", "N", "Al", "N", "Al", "N", "Al", "N", "Ga", "N", "Ga", "N", "Ga", "N", "Ga", "N", "Al", "Al", "Al", "Al", "N", "N", "N", "N", "N", "N", "N", "N", "Ga", "Ga", "Ga", "Ga", "Al", "Al", "Al", "Al", "N", "N", "N", "N", "Ga", "Ga", "Ga", "Ga", "N", "N", "N", "N", "N", "N", "N", "N", "Hf", "Hf", "Hf", "Hf", "N", "N", "N", "N", "Hf", "Hf", "Hf", "Hf", "N", "N", "N", "N", "Hf", "Hf", "Hf", "Hf", "N", "N", "N", "N", "Hf", "Hf", "Hf", "Hf", "N", "N", "N", "N", "Hf", "Hf", "Hf", "Hf", "N", "N", "N", "N", "Hf", "Hf", "Hf", "Hf"], "cartesian_positions_angstrom": [[3.147, 9.942, -15.873], [4.69, 4.809, -15.804], [1.606, 4.809, -15.803], [6.293, 9.886, -15.745], [6.292, 5.996, -14.938], [1.59, 0.945, -14.884], [4.704, 0.945, -14.884], [3.147, 6.22, -14.843], [1.475, 7.501, -14.582], [4.819, 7.501, -14.582], [0.001, 2.497, -14.455], [3.147, 2.497, -14.468], [0.001, 8.696, -13.52], [3.148, 5.107, -13.125], [0.002, 5.078, -13.14], [1.612, 3.524, -13.206], [4.689, 3.524, -13.206], [1.426, 0.078, -13.059], [4.867, 0.078, -13.059], [3.146, 10.072, -11.814], [3.144, 2.769, -11.669], [3.146, 5.961, -11.477], [-0.002, 3.144, -11.44], [0.0, 8.366, -11.436], [3.146, 7.99, -11.411], [-0.0, 0.132, -11.385], [0.001, 5.117, -11.283], [4.736, 5.744, -10.454], [1.557, 5.744, -10.454], [4.799, 7.743, -10.426], [4.674, 2.452, -10.45], [1.615, 2.452, -10.451], [1.492, 7.743, -10.426], [4.746, 0.54, -10.356], [1.544, 0.54, -10.357], [1.586, 3.221, -8.678], [1.587, 5.117, -8.66], [4.704, 5.117, -8.66], [4.704, 3.221, -8.678], [1.56, 8.313, -8.596], [4.731, 8.313, -8.596], [4.724, 10.208, -8.586], [1.567, 10.208, -8.586], [0.0, 5.666, -7.733], [3.146, 5.681, -7.727], [6.291, 2.555, -7.749], [3.145, 0.59, -7.688], [-0.0, 0.6, -7.677], [3.145, 7.642, -7.723], [3.145, 2.548, -7.728], [6.291, 7.629, -7.694], [3.145, 0.009, -5.894], [3.145, 8.306, -5.903], [3.146, 5.109, -5.909], [3.145, 3.215, -5.91], [0.0, 0.013, -5.89], [-0.0, 8.309, -5.89], [0.0, 5.102, -5.912], [-0.0, 3.21, -5.919], [1.573, 7.647, -4.994], [1.573, 5.681, -4.994], [1.573, 2.55, -4.994], [1.573, 0.584, -4.994], [4.718, 7.647, -4.994], [4.718, 5.681, -4.994], [4.718, 2.55, -4.994], [4.718, 0.584, -4.994], [4.718, 0.012, -3.178], [4.718, 8.314, -3.178], [4.718, 5.109, -3.178], [4.718, 3.217, -3.178], [1.573, 0.012, -3.178], [1.573, 8.314, -3.178], [1.573, 5.109, -3.178], [1.573, 3.217, -3.178], [3.145, 7.647, -2.27], [3.145, 5.681, -2.27], [3.145, 2.55, -2.27], [3.145, 0.584, -2.27], [0.0, 7.647, -2.27], [0.0, 5.681, -2.27], [0.0, 2.55, -2.27], [0.0, 0.584, -2.27], [0.0, 0.012, -0.454], [0.0, 8.314, -0.454], [0.0, 5.109, -0.454], [0.0, 3.217, -0.454], [3.145, 0.012, -0.454], [3.145, 8.314, -0.454], [3.145, 5.109, -0.454], [3.145, 3.217, -0.454], [4.718, 7.647, 0.454], [4.718, 5.681, 0.454], [4.718, 2.55, 0.454], [4.718, 0.584, 0.454], [1.573, 7.647, 0.454], [1.573, 5.681, 0.454], [1.573, 2.55, 0.454], [1.573, 0.584, 0.454], [1.573, 0.012, 2.27], [1.573, 8.314, 2.27], [1.573, 5.109, 2.27], [1.573, 3.217, 2.27], [4.718, 0.012, 2.27], [4.718, 8.314, 2.27], [4.718, 5.109, 2.27], [4.718, 3.217, 2.27], [0.0, 7.647, 3.178], [0.0, 5.681, 3.178], [0.0, 2.55, 3.178], [0.0, 0.584, 3.178], [3.145, 7.647, 3.178], [3.145, 5.681, 3.178], [3.145, 2.55, 3.178], [3.145, 0.584, 3.178], [3.145, 0.012, 4.994], [3.145, 8.314, 4.994], [3.145, 5.109, 4.994], [3.145, 3.217, 4.994], [0.0, 0.012, 4.994], [0.0, 8.314, 4.994], [0.0, 5.109, 4.994], [0.0, 3.217, 4.994], [1.567, 7.651, 5.901], [1.567, 5.688, 5.903], [1.578, 2.553, 5.902], [1.578, 0.59, 5.902], [4.713, 7.651, 5.901], [4.712, 5.688, 5.902], [4.724, 2.553, 5.902], [4.724, 0.59, 5.902], [1.546, 5.108, 7.713], [1.599, 10.206, 7.713], [4.692, 5.109, 7.712], [4.745, 10.207, 7.712], [1.529, 8.312, 7.716], [4.762, 3.215, 7.716], [1.616, 3.215, 7.716], [4.674, 8.313, 7.716], [3.106, 5.689, 8.624], [6.251, 5.689, 8.624], [0.04, 0.592, 8.624], [3.186, 0.592, 8.623], [6.237, 7.655, 8.631], [0.054, 2.558, 8.633], [3.199, 2.558, 8.632], [3.092, 7.655, 8.631], [3.045, 5.12, 10.428], [6.19, 5.12, 10.428], [0.101, 10.22, 10.429], [3.248, 10.22, 10.427], [6.139, 8.325, 10.438], [2.994, 8.326, 10.438], [0.15, 3.228, 10.44], [3.297, 3.227, 10.439], [4.534, 7.669, 11.406], [4.901, 2.57, 11.41], [1.389, 7.669, 11.405], [1.756, 2.573, 11.411], [1.432, 5.709, 11.39], [4.86, 0.608, 11.391], [1.716, 0.61, 11.387], [4.577, 5.708, 11.391], [3.972, 8.508, 13.086], [0.829, 8.512, 13.085], [5.454, 3.414, 13.088], [2.309, 3.417, 13.086], [0.87, 4.9, 13.354], [5.417, 9.983, 13.361], [2.272, 9.993, 13.348], [4.014, 4.898, 13.357], [2.374, 6.04, 14.376], [5.52, 6.043, 14.372], [3.91, 0.952, 14.364], [0.766, 0.951, 14.364], [3.927, 7.533, 14.927], [0.785, 7.534, 14.926], [2.356, 2.436, 14.934], [5.501, 2.438, 14.925], [2.359, 8.89, 15.648], [5.505, 8.891, 15.647], [3.926, 3.786, 15.652], [0.778, 3.785, 15.653], [5.501, 5.14, 16.411], [2.355, 5.139, 16.412], [0.787, 10.239, 16.394], [3.927, 10.237, 16.394], [2.355, 1.488, 17.03], [5.5, 1.485, 17.034], [3.932, 6.583, 17.048], [0.783, 6.583, 17.048], [0.783, 2.851, 17.792], [3.929, 2.851, 17.791], [2.357, 7.961, 17.781], [5.501, 7.956, 17.765], [3.932, 9.342, 18.49], [0.777, 9.34, 18.49], [5.502, 4.248, 18.505], [2.357, 4.246, 18.505], [2.356, 0.603, 19.131], [5.501, 0.587, 19.137], [3.925, 5.677, 19.146], [0.785, 5.677, 19.146], [5.501, 7.047, 19.839], [2.355, 7.028, 19.9], [0.785, 1.941, 19.924], [3.926, 1.941, 19.924], [3.918, 8.435, 20.596], [0.794, 8.436, 20.596], [5.501, 3.284, 20.583], [2.355, 3.333, 20.586]]}}], "notes_on_the_results": {"notes": ["a negative interface energy may mean that the two crystals gain by reacting, or may come from where a free chemical potential was put in its range. The barrier is that of the arrangements found, and another search could give a different one", "the search could add or remove atoms at the chemical potentials given, as if from a reservoir, and the interface energy includes what that gained; had the two crystals been their only source, with pure elements left over or the alloy's proportions shifted, the same cells would give 0.41 J/m², or less if those elements reacted in turn"]}, "run_times": ["structure search with the learned potential PET-MAD, 3 runs (210 to 211 atoms): 1,137 to 1,142 s each on 16 vCPUs (AMD EPYC).", "r²SCAN relaxation in our DFT code, 2 runs (211 atoms): 418 to 445 s each on 16 vCPUs (AMD EPYC).", "r²SCAN single point in our DFT code (211 atoms): 1,260 s on 16 vCPUs (AMD EPYC).", "r²SCAN single point in our DFT code (211 atoms): 450 s on 16 vCPUs (AMD EPYC)."]}